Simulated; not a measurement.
{"formula": "ZnAl10O16", "space_group": "R3m", "property": "point defect", "of": {"defect": "Ho on Zn's site"}, "method": {"name": "HSE06 supercell at one k-point, with the atoms held where r²SCAN left them after a search in PBEsol, and corrected for its size, with the 4f electrons of Ho held in the core, as many as Ho³⁺ has", "program": "VASP 6.6.1, with our DFT code for the band gap and the permittivities, and pydefect 0.10.1 for the correction", "known_error": "This sort of defect wasn't checked systematically, but donors' levels deeper than 0.1 eV were 0.3 eV from measured ones on average, and anion vacancies' 0.5 eV; any level at which the 4f shell of Ho gains or loses an electron is missing, and so is any charge that needs one."}, "notes": ["Charges from +1 to −1 were calculated, in a supercell of 81 atoms whose images lie 9.6 Å apart. There, at one mean-value k-point, away from Γ, VASP relaxed eleven defect structures with PBEsol, and then, with r²SCAN, the best at each charge that the defect held. A relaxation stops, often at its first step in the second functional, once it is predicted to gain under 4 meV more in the first or 8 meV in the second, and that gain is counted. One that runs out of steps may have up to 50 meV left. The size correction (after Kumagai and Oba) uses a static permittivity of 8.4 to 8.6 by axis.", "But for a few atoms, the crystal's cell is nearly 2 copies of a smaller one. The smaller cell's bands and phonon branches are folded into this one's zone, so a gap may be direct, or a state or mode lie at Γ, only by that folding.", "Only the nearest neighbours are listed, so longer bonds may be left out.", "The remaining notes are on the crystal's structure and ground state.", "The gap in r²SCAN is typically 20 to 30% too narrow, by our tests."], "caution": "Some of these results are doubtful; see the notes after them.", "structure": {"cell": {"a": 5.656, "c": 27.116}, "sites": [["Zn", "3a", 0, 0, 0.0002], ["Al", "3a", 0, 0, 0.1185], ["Al", "3a", 0, 0, 0.3118], ["Al", "3a", 0, 0, 0.5001], ["Al", "3a", 0, 0, 0.6213], ["Al", "9b", 0.1615, 0.8385, 0.8895], ["Al", "9b", 0.1686, 0.8314, 0.3968], ["O", "3a", 0, 0, 0.1874], ["O", "3a", 0, 0, 0.4344], ["O", "3a", 0, 0, 0.6878], ["O", "3a", 0, 0, 0.9273], ["O", "9b", 0.1542, 0.8458, 0.2676], ["O", "9b", 0.165, 0.835, 0.7629], ["O", "9b", 0.166, 0.834, 0.5237], ["O", "9b", 0.1875, 0.8125, 0.0217]], "relaxed_in": "r²SCAN", "starting_structure": "a calculated one from the Materials Project"}, "values": {"host_band_gap_eV": 6.41, "stable_charges": [1, 0], "further_charges_may_be_stable": true, "transition_levels": [{"charges": "+1/0", "above_valence_band_eV": null, "below_conduction_band_eV": null}]}, "ground_state": {"method": "r²SCAN", "program": "our DFT code", "energy_above_hull_meV_per_atom": 29, "magnetic_order": "none"}, "notes_on_the_results": {"notes": ["VASP then ran HSE06 on two of the defect's structures and on the perfect cell, with the atoms held. Those are the states that were stable in r²SCAN or might become so, and the hybrid hasn't tested any other charge. The valence-band top is the perfect cell's highest level, moved by r²SCAN's step from its k-point to the true top, and the gap of 6.4 eV is HSE06's by our DFT code.", "As the Fermi level rises through the gap, the defect's charge goes from +1 to 0. (+1/0) isn't settled: at a charge of 0, the study in r²SCAN, with self-interaction taken out, traps its electron, and the hybrid binds it less than that study does, and by under 0.6 eV if at all, on a structure from that study. It isn't known whether the defect can turn negative.", "Counting from the valence-band top, the study from r²SCAN's energies, in the same gap, has (+1/0) at 5.92 eV. That study's energy at a charge of 0 isn't plain r²SCAN's, whose self-interaction tends to spread a carrier. The trapped electron's energy is taken from its orbital, as calculated in the same structure without that carrier. Not all of that study's levels are settled.", "At a charge of +1, it has 4 O at 2.03 to 2.17 Å, where Zn had 4 O at 1.93 to 1.98 Å.", "With self-interaction taken out, the study in r²SCAN traps an electron 0.48 eV from the conduction-band bottom, at a charge of 0. Methods can differ by half an eV or more on such a carrier, even on one structure.", "The 4f electrons of Ho are held in the core, so any band edge, level or trapping that they would bring is left out. At a charge of −1 the extra electrons spread widely from each of the search's usual starting structures that settled in PBEsol, whose conduction band lies too low. So four distorted starting structures were relaxed again at a k-point where that band lies 0.78 eV higher. The lowest structure that kept those electrons localised was relaxed in r²SCAN at the usual k-point, and kept them there too.", "These further numbers aren't settled. A state at a charge of 0 isn't counted, since a carrier is bound less than in r²SCAN with its self-interaction taken out. If it is counted, then by HSE06's own states, at +1 and 0, (+1/0) lies 0.07 eV inside the conduction band.", "No starting structure put a second electron into the first one's distortion, so a state with two may lie lower than any here, which would deepen its level or add one.", "HSE06 often makes so wide a gap too narrow, by a few tenths of an eV or, in the widest, by over 2 eV, so levels may lie further from one edge or both than is given, and one just inside the true gap may be missed."]}, "run_times": {"this_property": ["Our DFT code, r²SCAN single point (27 atoms, 32 k-points): 10 s on 4 vCPUs (Intel Xeon Platinum 8488C).", "Our DFT code, HSE06 single point with band energies (27 atoms, 25 k-points, bands at 1 k-point): 41 s on 16 vCPUs (AMD EPYC).", "Our DFT code, r²SCAN single point with band energies (27 atoms, 108 k-points, bands at 4 k-points): 18 s on 4 vCPUs (AMD EPYC).", "Our DFT code, r²SCAN DFPT Γ-point phonons, permittivity and Born charges with their ground state (27 atoms, 32 k-points, further k-points of its own for the field's response): 43 s on 16 vCPUs (AMD EPYC).", "pydefect, finite-size charge corrections, 18 runs: 2 to 3 s each on 4 vCPUs (AMD EPYC), summing to 39 s.", "Its runs, timed or not, include those on the perfect crystal, and the semilocal search for the defect's structures."]}}